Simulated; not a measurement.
{"formula": "CuNbO3", "space_group": "R-3c", "property": "band gap", "method": {"name": "HSE06, without phonons or spin–orbit coupling, but for the values that name the coupling", "program": "dft", "known_error": "In our tests on nine compounds of Cu with an early transition metal, HSE06 was usually too wide, by 0.3 eV on average, and in two such oxides of Ag it was within 0.25."}, "notes": ["HSE06's band edges were sought on its k-mesh, at points where the ground state's bands lie at or near their edges, and where its own levels pointed to a narrower gap. So a place that symmetry doesn't fix is usually taken from those bands, and is only rough.", "Coordinates of k are in the reciprocal axes of the conventional cell.", "The remaining notes are on the crystal's structure and ground state.", "r²SCAN binds monovalent Cu in oxides too weakly against divalent Cu and the metal, by about 0.1 eV for each Cu atom in our test against measurement. So it makes Cu₂O unstable against CuO and Cu, though the real one is stable."], "caution": "The crystal's structure or ground state is in some doubt; see the notes after the results.", "structure": {"cell": {"a": 5.179, "c": 14.231}, "sites": [["Cu", "6a", 0, 0, 0.25], ["Nb", "6b", 0, 0, 0], ["O", "18e", 0.3809, 0, 0.25]], "relaxed_in": "r²SCAN", "starting_structure": "a calculated one from the Open Quantum Materials Database"}, "values": {"band_gap_eV": 1.39, "gap_type": "indirect", "valence_top_at": "near k = (0, 0.45, 0.09)", "conduction_bottom_at": "zone-boundary point k = (0, 0.5, 1)", "least_direct_gap_eV": 1.44, "least_direct_gap_at": "zone-boundary point k = (0, 0.5, 1)", "band_gap_with_spin_orbit_eV": 1.37}, "measured": ["Measured on CuNbO3 (C2/m): band gap 2.0 eV (approximate value).", "Measured on CuNbO3 (phase not stated): band gap 2.0 eV (approximate).", "Measured on CuNbO3 (C2/m): smallest direct gap 2.09 eV (powder, diffuse reflectance)."], "ground_state": {"method": "r²SCAN", "program": "dft", "energy_above_hull_meV_per_atom": 81, "band_gap_eV": 0.43, "magnetic_order": "none"}, "notes_on_the_results": {"notes": ["The gap with spin–orbit coupling is HSE06's, less the 0.02 eV that the coupling takes from the gap in r²SCAN on this structure.", "The remaining notes are on the crystal's structure and ground state.", "Another structure of this formula, a measured one (COD 1530352) in space group C2/m, lies 48 meV per atom below the crystal."]}, "run_times": {"this_property": ["HSE06 single point with band energies (10 atoms, 196 k-points, bands at 3 k-points): 22 s on 16 vCPUs (AMD EPYC).", "r²SCAN+SOC single point with band energies (10 atoms, 162 k-points, with a search for the band edges over many further k-points): 12 s on 16 vCPUs (AMD EPYC).", "Together these used 9.1 vCPU-minutes.", "Of these, the runs added for a study of the band edges with spin–orbit coupling (methods run: r²SCAN+SOC) used 3.2 vCPU-minutes.", "A calculation may also rest on runs that weren't added for it."]}}